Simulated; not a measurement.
{"formula": "Sn5TeSe4", "space_group": "I4", "property": "effective masses", "method": {"name": "r²SCAN+rVV10 without spin–orbit coupling or phonons, as the bare bands' conductivity masses, averaged over each edge's carriers at 300 K", "program": "The DFT code and BoltzTraP2 26.3.1", "known_error": "In our tests against HSE06 with spin–orbit coupling, r²SCAN's mean masses were 8% off for the electrons of 12 semiconductors and 13% off for the holes of nine, which were mostly too light."}, "notes": ["A carrier's mass is the harmonic mean over directions.", "The distance to the next band is the least at one k-point, among the states within 0.1 eV of the edge.", "Spin–orbit coupling on its heavy atoms can change the masses markedly.", "Coordinates of k are in the reciprocal axes of the conventional cell.", "The remaining notes are on the crystal's structure and ground state.", "The ground state's two gaps alone don't show whether spin–orbit coupling has inverted the bands.", "With spin–orbit coupling a gap in r²SCAN+rVV10 is usually too narrow, unless the bands are inverted, so it needn't be nearer the real one than the gap without."], "caution": "Some of these results are doubtful; see the notes after them.", "values": {"electron_mass_mₑ": 0.2, "electron_masses_by_direction_mₑ": {"in the ab plane": 0.18, "along c": 0.24}, "electron_density_of_states_mass_mₑ": 1.8, "effective_density_of_conduction_states_at_300_K_per_cm3": 5.9e+19, "conduction_bottom_at": "near k = (0.39, 0.02, 0.46)", "distance_to_the_next_conduction_band_eV": 0.37, "hole_mass_mₑ": 0.31, "hole_masses_by_direction_mₑ": {"in the ab plane": 0.26, "along c": 0.5}, "hole_density_of_states_mass_mₑ": 1.6, "effective_density_of_valence_states_at_300_K_per_cm3": 5.1e+19, "valence_top_at": "near k = (0.5, 0, 0.43)", "distance_to_the_next_valence_band_eV": 0.29}, "structure": {"cell": {"a": 9.589, "c": 6.144}, "sites": [["Sn", "2a", 0, 0, 0], ["Sn", "8c", 0.1083, 0.3071, 0.5275], ["Te", "2a", 0, 0, 0.489], ["Se", "8c", 0.1074, 0.2948, 0.9859]], "relaxed_in": "r²SCAN+rVV10", "starting_structure": "a calculated one from the Alexandria database"}, "ground_state": {"method": "r²SCAN+rVV10", "program": "dft", "energy_above_hull_meV_per_atom": 44, "magnetic_order": "none"}, "notes_on_the_results": {"notes": ["The conduction band comes within 0.02 eV of its bottom at a point near k = (0.56, 0.11, 0.47) too.", "Spin–orbit coupling may invert these bands, which would make these masses false.", "The remaining notes are on the crystal's structure and ground state.", "In r²SCAN+rVV10, a gap as narrow as this crystal's is often half the real one, or less."]}, "run_times": {"this_property": ["r²SCAN+rVV10 single point with band energies, 2 runs (10 atoms, 96 k-points): 11 s (bands at 2 k-points) and 20 s (bands at 31 k-points) on 4 vCPUs (AMD EPYC).", "r²SCAN+rVV10 single point with band energies, 5 runs (10 atoms, 96 k-points): from 20 s (bands at 273 k-points) to 27 s (bands at 320 k-points) on 16 vCPUs (AMD EPYC), summing to 2.0 min.", "BoltzTraP2, band interpolation and Boltzmann transport (10 atoms, 5 bands, 697 irreducible k-points): 15 s on 4 vCPUs (AMD EPYC).", "Together these used 36 vCPU-minutes."]}}